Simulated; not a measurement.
{"formula": "AgGaO2", "space_group": "R-3m", "property": "point defect", "of": {"defect": "C on O's site"}, "method": {"name": "r²SCAN supercell at one k-point, searched from several starting structures in PBEsol, relaxed in VASP, given its energies by single points in our DFT code, corrected for its size, and set against HSE06's band edges, with VASP's changes of energy in a larger supercell of 140 atoms", "program": "VASP 6.6.1 for the supercells' structures, with our DFT code for their energies, our DFT code for the band edges and the permittivity, and pydefect 0.10.1 for the correction", "known_error": "Twenty-four acceptors' levels were 0.26 eV from measured ones on average, and mostly too deep; formation energies were 0.5 eV off for Schottky and Frenkel pairs, nearly all in halides, and a like calculation of neutral oxygen vacancies was 0.8 eV off; those tests had no larger supercell, with which 21 acceptors' error fell from 0.22 to 0.16 eV. All those tests but the oxygen vacancies' had VASP's energies for the supercells, and not our DFT code's. The cells weren't relaxed again in our DFT code, which would usually change the energies only slightly. A capture's relaxation and emission peak are more sensitive to that."}, "notes": ["Charges from +4 to −2 were calculated, in a supercell of 72 atoms whose images lie 9.7 Å apart. There, at one mean-value k-point, away from Γ, VASP relaxed 36 defect structures with PBEsol, and then, with r²SCAN, the best at each charge that the defect held. A relaxation stops, often at its first step in the second functional, once it is predicted to gain under 4 meV more in the first or 8 meV in the second, and that gain is counted. One that runs out of steps may have up to 50 meV left. The size correction (after Kumagai and Oba) uses a static permittivity of 8.3 to 11.8 by axis.", "The remaining notes are on the crystal's structure and ground state.", "r²SCAN puts Cu's and Ag's filled d levels too high, so such a compound's gap is typically 0.8 to 1.5 eV too narrow, and can close."], "caution": "Some of these results are doubtful; see the notes after them.", "structure": {"cell": {"a": 2.984, "c": 18.626}, "sites": [["Ag", "3a", 0, 0, 0], ["Ga", "3b", 0, 0, 0.5], ["O", "6c", 0, 0, 0.1128]], "relaxed_in": "r²SCAN", "starting_structure": "a calculated one from the Open Quantum Materials Database"}, "values": {"host_band_gap_eV": 2.02, "stable_charges": [4, 3, 2, 1, 0, -1], "further_charges_may_be_stable": true, "transition_levels": [{"charges": "+4/+3", "above_valence_band_eV": 0.43, "below_conduction_band_eV": 1.59}, {"charges": "+3/+2", "above_valence_band_eV": 0.72, "below_conduction_band_eV": 1.3}, {"charges": "+2/+1", "above_valence_band_eV": 0.78, "below_conduction_band_eV": 1.24}, {"charges": "+1/0", "above_valence_band_eV": 0.82, "below_conduction_band_eV": 1.2}, {"charges": "0/-1", "above_valence_band_eV": 1.67, "below_conduction_band_eV": 0.35}], "formation_energy_with_fermi_level_at_valence_band_top_eV": {"+4": 5.93, "+3": 6.37, "+2": 7.09, "+1": 7.86, "0": 8.68, "-1": 10.36, "-2": 12.46}, "formation_energy_with_fermi_level_in_mid_gap_eV": 8.68, "growth_for_these_energies": {"chemical_potentials_from_elements_at_0_K_eV": {"C": -2.26, "O": -0.95}, "in_equilibrium_with": ["elemental Ag", "solid Ga₂O₃ from the Materials Project", "solid Ag₂CO₃ from the Materials Project"]}, "unpaired_electrons": {"+4": 0, "+3": 1, "+2": null, "+1": 3, "0": 2, "-1": 1}, "capture_of_a_carrier": {"charge_before": 1, "captures": "electron", "zero_phonon_line_eV": 1.2, "relaxation_energy_eV": 0.21, "mean_phonon_energy_meV": null, "huang_rhys_factor": null, "classical_barrier_to_nonradiative_capture_eV": null, "emission_peak_if_radiative_eV": 0.99, "emission_width_at_300_K_eV": 0.25}}, "ground_state": {"method": "r²SCAN", "program": "our DFT code", "energy_above_hull_meV_per_atom": 0, "magnetic_order": "none"}, "notes_on_the_results": {"notes": ["Aligned by the mean electrostatic potential, HSE06's valence-band top lies 0.67 eV below r²SCAN's, and its conduction-band bottom 0.26 eV above r²SCAN's, whose gap is 1.09 eV with the supercell's settings. Unless it is said below, a deep level stays put while those edges move, so its depth changes by that edge's shift.", "The formation energies and levels are from single points in our DFT code with r²SCAN, at the same k-point, on the structures that VASP relaxed: the perfect cell's and the defect's at charges of +4, +3, +2, +1, 0, −1 and −2, and also as the trapped hole distorts it. The elements' energies are our DFT code's too, as the chemical potentials are. The structures, the spins, the orbitals that decide which states count, the changes in the larger supercell and the relaxation that follows a capture are VASP's. So are r²SCAN's own gap and band edges above.", "With r²SCAN, VASP also relaxed the states that are stable or nearly so in a larger supercell, of 140 atoms whose images lie 12.9 Å apart, and corrected them likewise. That changed their energies by +0.05 eV at +4, +0.11 eV at +3, +0.10 eV at +2, −0.01 eV at +1, +0.01 eV at 0, +0.01 eV at −1 and −0.02 eV at −2. The results include those changes, while the structures, the relaxation that follows a capture and any other state's energy are the first cell's. Counting from the valence-band top, the first cell alone gave (+4/+3) at 0.37 eV; (+3/+2) at 0.73 eV; (+2/0) at 0.84 eV; (0/−1) at 1.68 eV. A still larger cell might move (+2/+1) by up to as much again, either way.", "At a charge of −1, with one unpaired electron and 45% of the atoms' spin on one C, it has 1 Ag at 1.99 Å and 3 Ga at 1.99 to 2.09 Å, where O had 3 Ga at 1.99 Å and 1 Ag at 2.10 Å. At a charge of 0, with two unpaired electrons and 51% of the atoms' spin on one C, it has 1 Ag at 1.97 Å and 3 Ga at 2.17 Å, where O had 3 Ga at 1.99 Å and 1 Ag at 2.10 Å, and lies 0.3 Å off the site. At a charge of +1, with three unpaired electrons and 38% of the atoms' spin on one C, it has 1 Ag at 1.97 Å and 3 Ga at 2.19 Å, where O had 3 Ga at 1.99 Å and 1 Ag at 2.10 Å. At a charge of +2, it has 1 O at 1.33 Å and 1 Ag at 1.99 Å, where O had 3 Ga at 1.99 Å and 1 Ag at 2.10 Å (of which 3 Ga are now 2.24 to 3.25 Å away), and lies 1.0 Å off the site, and one O atom has moved 0.8 Å towards the defect's site. At a charge of +3, with one unpaired electron and 59% of the atoms' spin on one C, one Ag and one O, it has 1 O at 1.27 Å and 1 Ag at 1.99 Å, where O had 3 Ga at 1.99 Å and 1 Ag at 2.10 Å (of which 3 Ga are now 2.37 to 3.34 Å away), and lies 1.1 Å off the site, and one O atom has moved 0.8 Å towards the defect's site.", "By these energies the crystal can't form from O₂ at 1000 K and 1 bar (−1.10 eV for O), so the growth that needs the least of that gas is taken, whether or not it is the best.", "At a charge of +1 the defect can capture an electron from the conduction-band bottom, which frees 1.20 eV. The atoms then move, by 0.7 amu^½ Å in mass-weighted distance, and give 0.21 eV to phonons, so the emission peaks at 0.99 eV. Of that relaxation, 0.14 eV is the correction for the cell's size, mostly for the ions' polarisation beyond it. The motion and its forces are only those within the cell. They relax too little within the cell for the phonons' energy to be told from noise, but by a classical estimate the band is 0.25 eV wide at half its height at 300 K. As it came, that energy is 56 meV, for a Huang–Rhys factor of 3.8, which is only for information. The two states' parabolas cross 1.2 eV up, which is the classical barrier to capture without light. Any error in HSE06's gap passes into these energies. With so little relaxation the barrier can't be told from noise either. In our tests in GaN, this method's emission peaks were 0.15 to 0.9 eV too low.", "The spin isn't settled, since in the first supercell, with two unpaired electrons the charge of +2 lies only about 0.02 eV higher than with none.", "The size correction reaches 2.8 eV in the first supercell, so the energy at a charge of +4 and +3 is less sure. The level (+4/+3) lies inside r²SCAN's own valence band, and would leave the gap if it moved with that edge to HSE06's. The charges +2 and +1 are stable by 0.03 eV at most, which is within this method's error, so they may not all be stable. Its structure at a charge of +4 isn't described here, and may differ by bonds that are broken or made. No charge more positive than +4 was calculated, though it may reach one, so a level may be missing, and the formation energy too high. Each charge's spin was chosen at a k-point that splits degenerate levels, and in PBEsol unless another came close there, so a higher one may be the true one. Only the nearest neighbours are listed, so longer bonds may be left out."]}, "run_times": {"this_property": ["Our DFT code, r²SCAN single point, 10 runs: from 5 s (4 atoms, 256 k-points) to 45 s (72 atoms, 1 k-point, spin-polarised, charged cell) on 4 vCPUs, summing to 4.3 min.", "Our DFT code, HSE06 single point with band energies (4 atoms, 432 k-points, bands at 1 k-point): 19 s on 16 vCPUs (AMD EPYC).", "Our DFT code, r²SCAN single point with band energies, 2 runs (4 atoms, 400 k-points): 4 s (bands at 28 k-points) and 6 s (bands at 4 k-points) on 4 vCPUs.", "Our DFT code, r²SCAN DFPT Γ-point phonons, permittivity and Born charges with their ground state (4 atoms, 432 k-points, further k-points of its own for the field's response): 28 s on 4 vCPUs (AMD EPYC).", "pydefect, finite-size charge corrections, 51 runs: 2 to 4 s each on 4 vCPUs, summing to 2.0 min.", "Its runs, timed or not, include those on the perfect crystal, and any on an element, but not those behind its hull of competing phases."]}}